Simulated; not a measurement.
{"material": "amorphous Y₀.₉Ge₀.₁O₁.₅₅ on GaN", "family": "amorphous insulators on GaN and silicon carbide", "design": {"channel": "GaN", "host": "Y", "guest": "Ge", "share": 0.1, "nitrogen": 0}, "what": "one periodic stack of amorphous Y₀.₉Ge₀.₁O₁.₅₅ and GaN(0001), with two interfaces", "formula": "Ga120Y36Ge4H18N120O71", "method": "Quenched from the melt with the learned potential PET-MAD, and partly relaxed in r²SCAN with the channel's inner planes held. The barriers use this stack's line-up, HSE06 edges for the channel, and dielectric-dependent PBE0 edges for the vibrating glass. The channel is two mirrored halves, whose backs are capped with hydrogen and face each other across a gap.", "check_against_measurements": {"summary": "Barriers for holes were compared with 18 photoemission values from three groups, mostly of simple oxides on GaN. A change of insulator within one group's values was 0.63 eV off, against 1.03 eV for predicting no change, but among the metal oxides alone it was hardly better than predicting no change. Barriers for electrons failed the same check (1.6 eV off, no better than no change), and oxynitrides, the interface's own dipole and the other properties are unchecked.", "properties": {"barrier for holes": {"bar": "missed, with an error in a change of 0.63 eV, where 0.5 was allowed and predicting no change gives 1.03", "least_change_taken_as_resolved": "0.65 eV"}}, "failed": {"barrier for electrons": "an error in a change of 1.63 eV, against a bar of 0.50 and 1.60 for predicting no change"}}, "known_limit": "Against 12 measured cases on GaN and SiC, ten of this method's conduction edges were within about 0.8 eV, as often high as low. MgO's was about 3 eV too low, and that of an oxide of Al and Ti 1.5 eV too high. So a change in the barrier for electrons between insulators was no better than predicting none.", "caveats": ["By our own rule, a cell is partly crystallised if its cations' strongest Bragg peak is over half a perfect crystal's. Glassy ones have 0.15 to 0.4 of it, and some lie between.", "The hybrid's gaps of these glasses can miss those of real films by about 2 eV either way. Silica's is 9.9 eV against a measured 8.9 (Afanas'ev and Stesmans, 2000), and MgO's barriers on GaN are 2.3 eV for holes and 0.1 for electrons, against a measured 1.2 and 2.8 (Supardan and colleagues, 2019)."], "quench_ps": 13.8, "partly_crystallised": false, "strongest_bragg_peak_of_the_cations": 0.278, "barriers_ev": {"electrons": 1.366, "holes": 1.149}, "r2scan_gap_at_one_k_point_ev": 2.353, "largest_force_left_ev_angstrom": 0.1, "structure_from_learned_potential": {"lattice_angstrom": [[9.567, 5.524, 0.0], [-9.567, 5.524, 0.0], [0.0, 0.0, 46.184]], "sites_fractional": [["Ga", 0.0085, 0.4941, 0.6078], ["Ga", 0.1633, 0.8284, 0.6086], ["Ga", 0.0024, 0.0042, 0.6073], ["Ga", 0.1692, 0.3316, 0.6044], ["Ga", 0.3382, 0.664, 0.6094], ["Ga", 0.3341, 0.1639, 0.6052], ["Ga", 0.503, 0.4981, 0.6037], ["Ga", 0.6693, 0.8317, 0.6107], ["Ga", 0.4977, 0.9981, 0.6097], ["Ga", 0.6679, 0.3291, 0.6064], ["Ga", 0.8325, 0.6619, 0.6067], ["Ga", 0.8338, 0.1629, 0.607], ["N", 0.1712, 0.6646, 0.5947], ["N", 0.331, 0.9932, 0.5937], ["N", 0.1682, 0.1649, 0.5918], ["N", 0.3373, 0.5015, 0.5926], ["N", 0.5024, 0.8324, 0.596], ["N", 0.5037, 0.3305, 0.592], ["N", 0.6705, 0.6679, 0.5934], ["N", 0.8309, 0.9956, 0.5936], ["N", 0.6649, 0.1623, 0.594], ["N", 0.8397, 0.4977, 0.5948], ["N", 0.9976, 0.831, 0.5945], ["N", 0.9998, 0.3288, 0.5924], ["Ga", 0.1679, 0.6667, 0.5519], ["Ga", 0.3333, 0.9985, 0.5515], ["Ga", 0.1665, 0.166, 0.5504], ["Ga", 0.3337, 0.5011, 0.5506], ["Ga", 0.5007, 0.8333, 0.5526], ["Ga", 0.5004, 0.3325, 0.5503], ["Ga", 0.6679, 0.6684, 0.5511], ["Ga", 0.8325, 0.9988, 0.5516], ["Ga", 0.666, 0.1654, 0.5515], ["Ga", 0.8345, 0.4997, 0.5515], ["Ga", 0.0001, 0.8335, 0.5517], ["Ga", 0.9992, 0.3326, 0.5507], ["N", 0.0, 0.5, 0.5374], ["N", 0.1667, 0.8333, 0.5374], ["N", 0.0, 0.0, 0.5374], ["N", 0.1667, 0.3333, 0.5374], ["N", 0.3333, 0.6667, 0.5374], ["N", 0.3333, 0.1667, 0.5374], ["N", 0.5, 0.5, 0.5374], ["N", 0.6667, 0.8333, 0.5374], ["N", 0.5, 0.0, 0.5374], ["N", 0.6667, 0.3333, 0.5374], ["N", 0.8333, 0.6667, 0.5374], ["N", 0.8333, 0.1667, 0.5374], ["Ga", 0.0, 0.5, 0.495], ["Ga", 0.1667, 0.8333, 0.495], ["Ga", 0.0, 0.0, 0.495], ["Ga", 0.1667, 0.3333, 0.495], ["Ga", 0.3333, 0.6667, 0.495], ["Ga", 0.3333, 0.1667, 0.495], ["Ga", 0.5, 0.5, 0.495], ["Ga", 0.6667, 0.8333, 0.495], ["Ga", 0.5, 0.0, 0.495], ["Ga", 0.6667, 0.3333, 0.495], ["Ga", 0.8333, 0.6667, 0.495], ["Ga", 0.8333, 0.1667, 0.495], ["N", 0.1667, 0.6667, 0.4812], ["N", 0.3333, 1.0, 0.4812], ["N", 0.1667, 0.1667, 0.4812], ["N", 0.3333, 0.5, 0.4812], ["N", 0.5, 0.8333, 0.4812], ["N", 0.5, 0.3333, 0.4812], ["N", 0.6667, 0.6667, 0.4812], ["N", 0.8333, 1.0, 0.4812], ["N", 0.6667, 0.1667, 0.4812], ["N", 0.8333, 0.5, 0.4812], ["N", 0.0, 0.8333, 0.4812], ["N", 1.0, 0.3333, 0.4812], ["Ga", 0.1667, 0.6667, 0.4388], ["Ga", 0.3333, 1.0, 0.4388], ["Ga", 0.1667, 0.1667, 0.4388], ["Ga", 0.3333, 0.5, 0.4388], ["Ga", 0.5, 0.8333, 0.4388], ["Ga", 0.5, 0.3333, 0.4388], ["Ga", 0.6667, 0.6667, 0.4388], ["Ga", 0.8333, 1.0, 0.4388], ["Ga", 0.6667, 0.1667, 0.4388], ["Ga", 0.8333, 0.5, 0.4388], ["Ga", 0.0, 0.8333, 0.4388], ["Ga", 1.0, 0.3333, 0.4388], ["N", 0.0, 0.5, 0.425], ["N", 0.1667, 0.8333, 0.425], ["N", 0.0, 0.0, 0.425], ["N", 0.1667, 0.3333, 0.425], ["N", 0.3333, 0.6667, 0.425], ["N", 0.3333, 0.1667, 0.425], ["N", 0.5, 0.5, 0.425], ["N", 0.6667, 0.8333, 0.425], ["N", 0.5, 0.0, 0.425], ["N", 0.6667, 0.3333, 0.425], ["N", 0.8333, 0.6667, 0.425], ["N", 0.8333, 0.1667, 0.425], ["Ga", 0.0, 0.5, 0.3826], ["Ga", 0.1667, 0.8333, 0.3826], ["Ga", 0.0, 0.0, 0.3826], ["Ga", 0.1667, 0.3333, 0.3826], ["Ga", 0.3333, 0.6667, 0.3826], ["Ga", 0.3333, 0.1667, 0.3826], ["Ga", 0.5, 0.5, 0.3826], ["Ga", 0.6667, 0.8333, 0.3826], ["Ga", 0.5, 0.0, 0.3826], ["Ga", 0.6667, 0.3333, 0.3826], ["Ga", 0.8333, 0.6667, 0.3826], ["Ga", 0.8333, 0.1667, 0.3826], ["N", 0.1667, 0.6667, 0.3687], ["N", 0.3333, 1.0, 0.3687], ["N", 0.1667, 0.1667, 0.3687], ["N", 0.3333, 0.5, 0.3687], ["N", 0.5, 0.8333, 0.3687], ["N", 0.5, 0.3333, 0.3687], ["N", 0.6667, 0.6667, 0.3687], ["N", 0.8333, 1.0, 0.3687], ["N", 0.6667, 0.1667, 0.3687], ["N", 0.8333, 0.5, 0.3687], ["N", 0.0, 0.8333, 0.3687], ["N", 1.0, 0.3333, 0.3687], ["H", 0.3333, 1.0, 0.3466], ["H", 0.1667, 0.1667, 0.3466], ["H", 0.3333, 0.5, 0.3466], ["H", 0.5, 0.8333, 0.3466], ["H", 0.6667, 0.6667, 0.3466], ["H", 0.6667, 0.1667, 0.3466], ["H", 0.8333, 0.5, 0.3466], ["H", 0.0, 0.8333, 0.3466], ["H", 1.0, 0.3333, 0.3466], ["Ga", 0.9985, 0.5047, 0.0002], ["Ga", 0.1688, 0.8329, 0.9981], ["Ga", 0.9973, 0.0089, 0.9975], ["Ga", 0.1688, 0.343, 0.0007], ["Ga", 0.3349, 0.6718, 0.0013], ["Ga", 0.3317, 0.1653, 0.9984], ["Ga", 0.495, 0.4981, 0.9982], ["Ga", 0.6705, 0.8371, 0.9989], ["Ga", 0.503, 0.999, 0.0024], ["Ga", 0.662, 0.3334, 0.0002], ["Ga", 0.833, 0.6686, 0.0067], ["Ga", 0.8303, 0.174, 0.997], ["N", 0.1656, 0.669, 0.0144], ["N", 0.3322, 0.9995, 0.0136], ["N", 0.1672, 0.1714, 0.0125], ["N", 0.3358, 0.505, 0.0144], ["N", 0.5038, 0.8332, 0.0153], ["N", 0.495, 0.3331, 0.0133], ["N", 0.6632, 0.6643, 0.0132], ["N", 0.834, 0.008, 0.0128], ["N", 0.6678, 0.1709, 0.0145], ["N", 0.8295, 0.5001, 0.0147], ["N", 0.0008, 0.8396, 0.012], ["N", 0.9989, 0.3375, 0.0133], ["Ga", 0.1668, 0.6672, 0.0562], ["Ga", 0.3332, 0.0002, 0.0558], ["Ga", 0.1672, 0.1675, 0.0554], ["Ga", 0.3339, 0.5007, 0.0563], ["Ga", 0.5007, 0.8332, 0.0567], ["Ga", 0.499, 0.3331, 0.0557], ["Ga", 0.664, 0.6661, 0.0564], ["Ga", 0.8336, 0.0018, 0.0552], ["Ga", 0.6679, 0.1674, 0.0562], ["Ga", 0.8329, 0.4984, 0.0571], ["Ga", 0.0024, 0.8364, 0.056], ["Ga", 0.9993, 0.3331, 0.0557], ["N", 0.0, 0.5, 0.0701], ["N", 0.1667, 0.8333, 0.0701], ["N", 0.0, 0.0, 0.0701], ["N", 0.1667, 0.3333, 0.0701], ["N", 0.3333, 0.6667, 0.0701], ["N", 0.3333, 0.1667, 0.0701], ["N", 0.5, 0.5, 0.0701], ["N", 0.6667, 0.8333, 0.0701], ["N", 0.5, 0.0, 0.0701], ["N", 0.6667, 0.3333, 0.0701], ["N", 0.8333, 0.6667, 0.0701], ["N", 0.8333, 0.1667, 0.0701], ["Ga", 0.0, 0.5, 0.1125], ["Ga", 0.1667, 0.8333, 0.1125], ["Ga", 0.0, 0.0, 0.1125], ["Ga", 0.1667, 0.3333, 0.1125], ["Ga", 0.3333, 0.6667, 0.1125], ["Ga", 0.3333, 0.1667, 0.1125], ["Ga", 0.5, 0.5, 0.1125], ["Ga", 0.6667, 0.8333, 0.1125], ["Ga", 0.5, 0.0, 0.1125], ["Ga", 0.6667, 0.3333, 0.1125], ["Ga", 0.8333, 0.6667, 0.1125], ["Ga", 0.8333, 0.1667, 0.1125], ["N", 0.1667, 0.6667, 0.1263], ["N", 0.3333, 1.0, 0.1263], ["N", 0.1667, 0.1667, 0.1263], ["N", 0.3333, 0.5, 0.1263], ["N", 0.5, 0.8333, 0.1263], ["N", 0.5, 0.3333, 0.1263], ["N", 0.6667, 0.6667, 0.1263], ["N", 0.8333, 1.0, 0.1263], ["N", 0.6667, 0.1667, 0.1263], ["N", 0.8333, 0.5, 0.1263], ["N", 0.0, 0.8333, 0.1263], ["N", 1.0, 0.3333, 0.1263], ["Ga", 0.1667, 0.6667, 0.1687], ["Ga", 0.3333, 1.0, 0.1687], ["Ga", 0.1667, 0.1667, 0.1687], ["Ga", 0.3333, 0.5, 0.1687], ["Ga", 0.5, 0.8333, 0.1687], ["Ga", 0.5, 0.3333, 0.1687], ["Ga", 0.6667, 0.6667, 0.1687], ["Ga", 0.8333, 1.0, 0.1687], ["Ga", 0.6667, 0.1667, 0.1687], ["Ga", 0.8333, 0.5, 0.1687], ["Ga", 0.0, 0.8333, 0.1687], ["Ga", 1.0, 0.3333, 0.1687], ["N", 0.0, 0.5, 0.1826], ["N", 0.1667, 0.8333, 0.1826], ["N", 0.0, 0.0, 0.1826], ["N", 0.1667, 0.3333, 0.1826], ["N", 0.3333, 0.6667, 0.1826], ["N", 0.3333, 0.1667, 0.1826], ["N", 0.5, 0.5, 0.1826], ["N", 0.6667, 0.8333, 0.1826], ["N", 0.5, 0.0, 0.1826], ["N", 0.6667, 0.3333, 0.1826], ["N", 0.8333, 0.6667, 0.1826], ["N", 0.8333, 0.1667, 0.1826], ["Ga", 0.0, 0.5, 0.2249], ["Ga", 0.1667, 0.8333, 0.2249], ["Ga", 0.0, 0.0, 0.2249], ["Ga", 0.1667, 0.3333, 0.2249], ["Ga", 0.3333, 0.6667, 0.2249], ["Ga", 0.3333, 0.1667, 0.2249], ["Ga", 0.5, 0.5, 0.2249], ["Ga", 0.6667, 0.8333, 0.2249], ["Ga", 0.5, 0.0, 0.2249], ["Ga", 0.6667, 0.3333, 0.2249], ["Ga", 0.8333, 0.6667, 0.2249], ["Ga", 0.8333, 0.1667, 0.2249], ["N", 0.1667, 0.6667, 0.2388], ["N", 0.3333, 1.0, 0.2388], ["N", 0.1667, 0.1667, 0.2388], ["N", 0.3333, 0.5, 0.2388], ["N", 0.5, 0.8333, 0.2388], ["N", 0.5, 0.3333, 0.2388], ["N", 0.6667, 0.6667, 0.2388], ["N", 0.8333, 1.0, 0.2388], ["N", 0.6667, 0.1667, 0.2388], ["N", 0.8333, 0.5, 0.2388], ["N", 0.0, 0.8333, 0.2388], ["N", 1.0, 0.3333, 0.2388], ["H", 0.3333, 1.0, 0.2609], ["H", 0.1667, 0.1667, 0.2609], ["H", 0.3333, 0.5, 0.2609], ["H", 0.5, 0.8333, 0.2609], ["H", 0.6667, 0.6667, 0.2609], ["H", 0.6667, 0.1667, 0.2609], ["H", 0.8333, 0.5, 0.2609], ["H", 0.0, 0.8333, 0.2609], ["H", 1.0, 0.3333, 0.2609], ["O", 0.9067, 0.2786, 0.7856], ["O", 0.179, 0.3838, 0.9607], ["Y", 0.1603, 0.6402, 0.9337], ["Y", 0.8686, 0.852, 0.6735], ["O", 0.4734, 0.2879, 0.8316], ["Y", 0.0208, 0.0437, 0.8596], ["O", 0.6528, 0.3272, 0.9607], ["Y", 0.7862, 0.3007, 0.7433], ["O", 0.8255, 0.4884, 0.769], ["O", 0.4843, 0.5326, 0.8054], ["O", 0.2843, 0.1441, 0.7629], ["Y", 0.8177, 0.6387, 0.7374], ["O", 0.8371, 0.4861, 0.7095], ["O", 0.6748, 0.341, 0.6478], ["O", 0.5847, 0.1899, 0.7168], ["O", 0.8284, 0.5156, 0.8926], ["O", 0.756, 0.7223, 0.7875], ["O", 0.5773, 0.4957, 0.7518], ["O", 0.3566, 0.6126, 0.8521], ["Y", 0.3243, 0.7531, 0.8159], ["O", 0.6532, 0.2302, 0.9007], ["O", 0.8322, 0.0162, 0.8235], ["O", 0.8464, 0.2134, 0.9576], ["O", 0.7987, 0.5203, 0.8293], ["O", 0.1726, 0.025, 0.8874], ["Y", 0.9908, 0.6249, 0.6779], ["O", 0.0559, 0.5398, 0.845], ["Y", 0.6325, 0.4451, 0.7954], ["Y", 0.9649, 0.4838, 0.8025], ["Y", 0.1462, 0.9831, 0.9349], ["O", 0.4726, 0.479, 0.9581], ["O", 0.2064, 0.403, 0.6943], ["O", 0.5276, 0.9949, 0.9635], ["Y", 0.8083, 0.9998, 0.7312], ["O", 0.8087, 0.6311, 0.6506], ["O", 0.492, 0.9955, 0.841], ["O", 0.1388, 0.8166, 0.6482], ["Y", 0.5054, 0.138, 0.938], ["Y", 0.6753, 0.076, 0.8068], ["O", 0.132, 0.0592, 0.8166], ["O", 0.6952, 0.0615, 0.7604], ["Y", 0.9772, 0.6708, 0.8634], ["Y", 0.6851, 0.7664, 0.8299], ["O", 0.1806, 0.3486, 0.6436], ["Y", 0.5255, 0.7569, 0.6888], ["Ge", 0.4717, 0.6398, 0.8807], ["O", 0.5547, 0.4336, 0.6939], ["O", 0.1183, 0.2773, 0.8397], ["Y", 0.8287, 0.3927, 0.9313], ["Y", 0.5415, 0.6694, 0.7663], ["Y", 0.9935, 0.3449, 0.8663], ["Y", 0.6677, 0.3701, 0.8637], ["Y", 0.352, 0.0853, 0.8015], ["Y", 0.4633, 0.2788, 0.7346], ["Y", 0.4915, 0.9802, 0.7399], ["Y", 0.3388, 0.3269, 0.6712], ["Y", 0.1247, 0.9891, 0.7318], ["O", 0.2903, 0.1595, 0.7019], ["Y", 0.6588, 0.0534, 0.8776], ["O", 0.5168, 0.4896, 0.6433], ["Y", 0.9879, 0.8481, 0.7987], ["O", 0.3822, 0.5966, 0.9147], ["O", 0.0404, 0.4902, 0.6485], ["O", 0.9827, 0.537, 0.9619], ["O", 0.9008, 0.8189, 0.846], ["O", 0.555, 0.8205, 0.8026], ["O", 0.0262, 0.413, 0.9113], ["O", 0.8634, 0.2116, 0.7087], ["O", 0.49, 0.0101, 0.6498], ["O", 0.3588, 0.9058, 0.7794], ["O", 0.5392, 0.532, 0.8695], ["Ge", 0.6502, 0.4754, 0.6621], ["O", 0.4285, 0.7406, 0.7358], ["O", 0.6057, 0.816, 0.8821], ["O", 0.0122, 0.037, 0.9574], ["O", 0.1834, 0.8372, 0.8319], ["O", 0.6726, 0.8149, 0.6507], ["O", 0.1639, 0.8267, 0.9583], ["O", 0.3467, 0.6469, 0.6511], ["O", 0.1466, 0.7574, 0.8969], ["O", 0.6836, 0.8303, 0.9603], ["O", 0.7083, 0.771, 0.7154], ["O", 0.9777, 0.7837, 0.7029], ["Y", 0.0172, 0.1633, 0.7963], ["O", 0.9795, 0.0349, 0.7031], ["Y", 0.005, 0.2027, 0.6748], ["Y", 0.2031, 0.712, 0.7435], ["O", 0.3262, 0.139, 0.9581], ["O", 0.2401, 0.3005, 0.9119], ["O", 0.9011, 0.1223, 0.8882], ["O", 0.7706, 0.2425, 0.8466], ["O", 0.9661, 0.9995, 0.7641], ["Y", 0.3036, 0.9924, 0.672], ["Ge", 0.3267, 0.4321, 0.9371], ["Ge", 0.1934, 0.5194, 0.6696], ["O", 0.044, 0.7784, 0.7593], ["O", 0.3372, 0.6891, 0.9619], ["O", 0.6165, 0.9637, 0.7013], ["O", 0.2867, 0.9144, 0.7175], ["O", 0.0013, 0.0265, 0.6463], ["Y", 0.5234, 0.8266, 0.9374], ["O", 0.1706, 0.6233, 0.6973], ["Y", 0.6787, 0.1591, 0.6763], ["O", 0.178, 0.6011, 0.7843], ["Y", 0.3008, 0.9347, 0.8727], ["Y", 0.0067, 0.211, 0.9319], ["Y", 0.3566, 0.402, 0.8395], ["O", 0.5666, 0.2238, 0.7772], ["O", 0.3338, 0.1668, 0.6442], ["O", 0.8353, 0.1725, 0.6464], ["O", 0.4621, 0.9577, 0.9054]]}, "structure_after_r2scan": {"lattice_angstrom": [[9.567, 5.524, 0.0], [-9.567, 5.524, 0.0], [0.0, 0.0, 46.184]], "sites_fractional": [["Ga", 0.0073, 0.4947, 0.6084], ["Ga", 0.1625, 0.8295, 0.6089], ["Ga", 0.0013, 0.0048, 0.6076], ["Ga", 0.1678, 0.3317, 0.6045], ["Ga", 0.3372, 0.6648, 0.6098], ["Ga", 0.3333, 0.1652, 0.6054], ["Ga", 0.5017, 0.4992, 0.6036], ["Ga", 0.6676, 0.8323, 0.6112], ["Ga", 0.4964, 0.999, 0.6101], ["Ga", 0.6666, 0.3307, 0.6068], ["Ga", 0.8315, 0.6633, 0.6069], ["Ga", 0.8323, 0.1636, 0.6071], ["N", 0.1702, 0.6651, 0.5951], ["N", 0.3301, 0.9943, 0.5939], ["N", 0.1672, 0.1653, 0.5919], ["N", 0.3359, 0.5024, 0.5927], ["N", 0.5012, 0.8331, 0.5962], ["N", 0.503, 0.3317, 0.592], ["N", 0.6698, 0.669, 0.5935], ["N", 0.8297, 0.9962, 0.5938], ["N", 0.6637, 0.1637, 0.5942], ["N", 0.8389, 0.4989, 0.5951], ["N", 0.9968, 0.8317, 0.5946], ["N", 0.9988, 0.33, 0.5926], ["Ga", 0.1678, 0.6668, 0.5522], ["Ga", 0.3332, 0.9986, 0.5517], ["Ga", 0.1664, 0.1661, 0.5505], ["Ga", 0.3334, 0.5012, 0.5508], ["Ga", 0.5006, 0.8335, 0.5528], ["Ga", 0.5004, 0.3326, 0.5504], ["Ga", 0.668, 0.6688, 0.5512], ["Ga", 0.8323, 0.9989, 0.5518], ["Ga", 0.6657, 0.1656, 0.5517], ["Ga", 0.8345, 0.4999, 0.5517], ["Ga", 1.0, 0.8337, 0.5518], ["Ga", 0.9992, 0.3328, 0.5509], ["N", 0.0, 0.5, 0.5374], ["N", 0.1667, 0.8333, 0.5374], ["N", 0.0, 0.0, 0.5374], ["N", 0.1667, 0.3333, 0.5374], ["N", 0.3333, 0.6667, 0.5374], ["N", 0.3333, 0.1667, 0.5374], ["N", 0.5, 0.5, 0.5374], ["N", 0.6667, 0.8333, 0.5374], ["N", 0.5, 0.0, 0.5374], ["N", 0.6667, 0.3333, 0.5374], ["N", 0.8333, 0.6667, 0.5374], ["N", 0.8333, 0.1667, 0.5374], ["Ga", 0.0, 0.5, 0.495], ["Ga", 0.1667, 0.8333, 0.495], ["Ga", 0.0, 0.0, 0.495], ["Ga", 0.1667, 0.3333, 0.495], ["Ga", 0.3333, 0.6667, 0.495], ["Ga", 0.3333, 0.1667, 0.495], ["Ga", 0.5, 0.5, 0.495], ["Ga", 0.6667, 0.8333, 0.495], ["Ga", 0.5, 0.0, 0.495], ["Ga", 0.6667, 0.3333, 0.495], ["Ga", 0.8333, 0.6667, 0.495], ["Ga", 0.8333, 0.1667, 0.495], ["N", 0.1667, 0.6667, 0.4812], ["N", 0.3333, 1.0, 0.4812], ["N", 0.1667, 0.1667, 0.4812], ["N", 0.3333, 0.5, 0.4812], ["N", 0.5, 0.8333, 0.4812], ["N", 0.5, 0.3333, 0.4812], ["N", 0.6667, 0.6667, 0.4812], ["N", 0.8333, 1.0, 0.4812], ["N", 0.6667, 0.1667, 0.4812], ["N", 0.8333, 0.5, 0.4812], ["N", 0.0, 0.8333, 0.4812], ["N", 1.0, 0.3333, 0.4812], ["Ga", 0.1667, 0.6667, 0.4388], ["Ga", 0.3333, 1.0, 0.4388], ["Ga", 0.1667, 0.1667, 0.4388], ["Ga", 0.3333, 0.5, 0.4388], ["Ga", 0.5, 0.8333, 0.4388], ["Ga", 0.5, 0.3333, 0.4388], ["Ga", 0.6667, 0.6667, 0.4388], ["Ga", 0.8333, 1.0, 0.4388], ["Ga", 0.6667, 0.1667, 0.4388], ["Ga", 0.8333, 0.5, 0.4388], ["Ga", 0.0, 0.8333, 0.4388], ["Ga", 1.0, 0.3333, 0.4388], ["N", 0.0, 0.5, 0.425], ["N", 0.1667, 0.8333, 0.425], ["N", 0.0, 0.0, 0.425], ["N", 0.1667, 0.3333, 0.425], ["N", 0.3333, 0.6667, 0.425], ["N", 0.3333, 0.1667, 0.425], ["N", 0.5, 0.5, 0.425], ["N", 0.6667, 0.8333, 0.425], ["N", 0.5, 0.0, 0.425], ["N", 0.6667, 0.3333, 0.425], ["N", 0.8333, 0.6667, 0.425], ["N", 0.8333, 0.1667, 0.425], ["Ga", 0.0, 0.5, 0.3826], ["Ga", 0.1667, 0.8333, 0.3826], ["Ga", 0.0, 0.0, 0.3826], ["Ga", 0.1667, 0.3333, 0.3826], ["Ga", 0.3333, 0.6667, 0.3826], ["Ga", 0.3333, 0.1667, 0.3826], ["Ga", 0.5, 0.5, 0.3826], ["Ga", 0.6667, 0.8333, 0.3826], ["Ga", 0.5, 0.0, 0.3826], ["Ga", 0.6667, 0.3333, 0.3826], ["Ga", 0.8333, 0.6667, 0.3826], ["Ga", 0.8333, 0.1667, 0.3826], ["N", 0.1667, 0.6667, 0.3687], ["N", 0.3333, 1.0, 0.3687], ["N", 0.1667, 0.1667, 0.3687], ["N", 0.3333, 0.5, 0.3687], ["N", 0.5, 0.8333, 0.3687], ["N", 0.5, 0.3333, 0.3687], ["N", 0.6667, 0.6667, 0.3687], ["N", 0.8333, 1.0, 0.3687], ["N", 0.6667, 0.1667, 0.3687], ["N", 0.8333, 0.5, 0.3687], ["N", 0.0, 0.8333, 0.3687], ["N", 1.0, 0.3333, 0.3687], ["H", 0.3333, 1.0, 0.3466], ["H", 0.1667, 0.1667, 0.3466], ["H", 0.3333, 0.5, 0.3466], ["H", 0.5, 0.8333, 0.3466], ["H", 0.6667, 0.6667, 0.3466], ["H", 0.6667, 0.1667, 0.3466], ["H", 0.8333, 0.5, 0.3466], ["H", 0.0, 0.8333, 0.3466], ["H", 1.0, 0.3333, 0.3466], ["Ga", 0.9987, 0.5038, 0.0004], ["Ga", 0.1688, 0.8318, 0.9991], ["Ga", 0.9978, 0.0077, 0.9972], ["Ga", 0.1701, 0.3424, 0.0004], ["Ga", 0.3346, 0.6713, 0.0014], ["Ga", 0.3293, 0.1628, 0.9979], ["Ga", 0.4953, 0.4973, 0.9981], ["Ga", 0.6705, 0.8361, 0.9993], ["Ga", 0.5033, 0.9997, 0.0025], ["Ga", 0.6621, 0.3321, 0.0], ["Ga", 0.8332, 0.6678, 0.0065], ["Ga", 0.8318, 0.1727, 0.9968], ["N", 0.1654, 0.6674, 0.0148], ["N", 0.3327, 0.9995, 0.0138], ["N", 0.167, 0.1707, 0.0125], ["N", 0.3365, 0.5047, 0.0143], ["N", 0.5037, 0.8334, 0.0152], ["N", 0.4944, 0.3314, 0.013], ["N", 0.6634, 0.6633, 0.0134], ["N", 0.8349, 0.007, 0.0128], ["N", 0.6695, 0.1707, 0.0144], ["N", 0.8295, 0.4992, 0.0146], ["N", 0.0006, 0.839, 0.0124], ["N", 0.0003, 0.3369, 0.0132], ["Ga", 0.1667, 0.6669, 0.0564], ["Ga", 0.3334, 0.0004, 0.0559], ["Ga", 0.1671, 0.1673, 0.0552], ["Ga", 0.3339, 0.5006, 0.0562], ["Ga", 0.5006, 0.8332, 0.0566], ["Ga", 0.4986, 0.3327, 0.0554], ["Ga", 0.664, 0.6659, 0.0563], ["Ga", 0.8339, 0.0019, 0.0551], ["Ga", 0.6682, 0.1673, 0.0561], ["Ga", 0.8327, 0.4982, 0.057], ["Ga", 0.0021, 0.8364, 0.0561], ["Ga", 0.9995, 0.333, 0.0555], ["N", 0.0, 0.5, 0.0701], ["N", 0.1667, 0.8333, 0.0701], ["N", 0.0, 0.0, 0.0701], ["N", 0.1667, 0.3333, 0.0701], ["N", 0.3333, 0.6667, 0.0701], ["N", 0.3333, 0.1667, 0.0701], ["N", 0.5, 0.5, 0.0701], ["N", 0.6667, 0.8333, 0.0701], ["N", 0.5, 0.0, 0.0701], ["N", 0.6667, 0.3333, 0.0701], ["N", 0.8333, 0.6667, 0.0701], ["N", 0.8333, 0.1667, 0.0701], ["Ga", 0.0, 0.5, 0.1125], ["Ga", 0.1667, 0.8333, 0.1125], ["Ga", 0.0, 0.0, 0.1125], ["Ga", 0.1667, 0.3333, 0.1125], ["Ga", 0.3333, 0.6667, 0.1125], ["Ga", 0.3333, 0.1667, 0.1125], ["Ga", 0.5, 0.5, 0.1125], ["Ga", 0.6667, 0.8333, 0.1125], ["Ga", 0.5, 0.0, 0.1125], ["Ga", 0.6667, 0.3333, 0.1125], ["Ga", 0.8333, 0.6667, 0.1125], ["Ga", 0.8333, 0.1667, 0.1125], ["N", 0.1667, 0.6667, 0.1263], ["N", 0.3333, 1.0, 0.1263], ["N", 0.1667, 0.1667, 0.1263], ["N", 0.3333, 0.5, 0.1263], ["N", 0.5, 0.8333, 0.1263], ["N", 0.5, 0.3333, 0.1263], ["N", 0.6667, 0.6667, 0.1263], ["N", 0.8333, 1.0, 0.1263], ["N", 0.6667, 0.1667, 0.1263], ["N", 0.8333, 0.5, 0.1263], ["N", 0.0, 0.8333, 0.1263], ["N", 1.0, 0.3333, 0.1263], ["Ga", 0.1667, 0.6667, 0.1687], ["Ga", 0.3333, 1.0, 0.1687], ["Ga", 0.1667, 0.1667, 0.1687], ["Ga", 0.3333, 0.5, 0.1687], ["Ga", 0.5, 0.8333, 0.1687], ["Ga", 0.5, 0.3333, 0.1687], ["Ga", 0.6667, 0.6667, 0.1687], ["Ga", 0.8333, 1.0, 0.1687], ["Ga", 0.6667, 0.1667, 0.1687], ["Ga", 0.8333, 0.5, 0.1687], ["Ga", 0.0, 0.8333, 0.1687], ["Ga", 1.0, 0.3333, 0.1687], ["N", 0.0, 0.5, 0.1826], ["N", 0.1667, 0.8333, 0.1826], ["N", 0.0, 0.0, 0.1826], ["N", 0.1667, 0.3333, 0.1826], ["N", 0.3333, 0.6667, 0.1826], ["N", 0.3333, 0.1667, 0.1826], ["N", 0.5, 0.5, 0.1826], ["N", 0.6667, 0.8333, 0.1826], ["N", 0.5, 0.0, 0.1826], ["N", 0.6667, 0.3333, 0.1826], ["N", 0.8333, 0.6667, 0.1826], ["N", 0.8333, 0.1667, 0.1826], ["Ga", 0.0, 0.5, 0.2249], ["Ga", 0.1667, 0.8333, 0.2249], ["Ga", 0.0, 0.0, 0.2249], ["Ga", 0.1667, 0.3333, 0.2249], ["Ga", 0.3333, 0.6667, 0.2249], ["Ga", 0.3333, 0.1667, 0.2249], ["Ga", 0.5, 0.5, 0.2249], ["Ga", 0.6667, 0.8333, 0.2249], ["Ga", 0.5, 0.0, 0.2249], ["Ga", 0.6667, 0.3333, 0.2249], ["Ga", 0.8333, 0.6667, 0.2249], ["Ga", 0.8333, 0.1667, 0.2249], ["N", 0.1667, 0.6667, 0.2388], ["N", 0.3333, 1.0, 0.2388], ["N", 0.1667, 0.1667, 0.2388], ["N", 0.3333, 0.5, 0.2388], ["N", 0.5, 0.8333, 0.2388], ["N", 0.5, 0.3333, 0.2388], ["N", 0.6667, 0.6667, 0.2388], ["N", 0.8333, 1.0, 0.2388], ["N", 0.6667, 0.1667, 0.2388], ["N", 0.8333, 0.5, 0.2388], ["N", 0.0, 0.8333, 0.2388], ["N", 1.0, 0.3333, 0.2388], ["H", 0.3333, 1.0, 0.2609], ["H", 0.1667, 0.1667, 0.2609], ["H", 0.3333, 0.5, 0.2609], ["H", 0.5, 0.8333, 0.2609], ["H", 0.6667, 0.6667, 0.2609], ["H", 0.6667, 0.1667, 0.2609], ["H", 0.8333, 0.5, 0.2609], ["H", 0.0, 0.8333, 0.2609], ["H", 1.0, 0.3333, 0.2609], ["O", 0.9184, 0.2821, 0.7861], ["O", 0.1838, 0.3776, 0.9602], ["Y", 0.158, 0.6396, 0.9337], ["Y", 0.8635, 0.8561, 0.6743], ["O", 0.4802, 0.2964, 0.832], ["Y", 0.0246, 0.0465, 0.8588], ["O", 0.6529, 0.323, 0.9606], ["Y", 0.7831, 0.3076, 0.7428], ["O", 0.8309, 0.4936, 0.769], ["O", 0.4917, 0.5418, 0.8068], ["O", 0.276, 0.1632, 0.7635], ["Y", 0.8186, 0.6468, 0.7381], ["O", 0.8312, 0.4928, 0.7091], ["O", 0.6721, 0.3445, 0.6482], ["O", 0.5817, 0.1971, 0.716], ["O", 0.8337, 0.5095, 0.8923], ["O", 0.7571, 0.7198, 0.7876], ["O", 0.5776, 0.5047, 0.7519], ["O", 0.3626, 0.6274, 0.8527], ["Y", 0.3342, 0.7671, 0.8163], ["O", 0.6517, 0.2284, 0.9009], ["O", 0.8557, 0.0224, 0.8219], ["O", 0.8512, 0.208, 0.9573], ["O", 0.8024, 0.522, 0.8292], ["O", 0.1775, 0.0331, 0.8878], ["Y", 0.9887, 0.6315, 0.6782], ["O", 0.055, 0.5362, 0.8453], ["Y", 0.6367, 0.4531, 0.7952], ["Y", 0.9726, 0.4879, 0.8023], ["Y", 0.1361, 0.963, 0.934], ["O", 0.4758, 0.4798, 0.9579], ["O", 0.2049, 0.4099, 0.6945], ["O", 0.5248, 0.9981, 0.9636], ["Y", 0.8077, 0.0099, 0.7319], ["O", 0.8075, 0.6358, 0.6507], ["O", 0.4976, 0.9964, 0.8417], ["O", 0.1389, 0.8203, 0.6485], ["Y", 0.4994, 0.1386, 0.9376], ["Y", 0.6967, 0.0751, 0.8078], ["O", 0.1411, 0.0609, 0.8168], ["O", 0.6949, 0.0757, 0.7608], ["Y", 0.9795, 0.6706, 0.8632], ["Y", 0.6831, 0.753, 0.8308], ["O", 0.1769, 0.3464, 0.6435], ["Y", 0.5229, 0.7622, 0.6902], ["Ge", 0.4767, 0.6545, 0.8813], ["O", 0.5524, 0.4429, 0.694], ["O", 0.1307, 0.2837, 0.8395], ["Y", 0.8291, 0.3858, 0.9311], ["Y", 0.544, 0.6771, 0.7666], ["Y", 0.0005, 0.3449, 0.8665], ["Y", 0.6761, 0.3652, 0.8628], ["Y", 0.3566, 0.1006, 0.8005], ["Y", 0.4608, 0.2892, 0.7345], ["Y", 0.4919, 0.9909, 0.7402], ["Y", 0.3367, 0.3323, 0.6708], ["Y", 0.1224, 0.9981, 0.7318], ["O", 0.2857, 0.1664, 0.7018], ["Y", 0.6568, 0.0532, 0.8784], ["O", 0.5158, 0.492, 0.643], ["Y", 0.9844, 0.8551, 0.7986], ["O", 0.3865, 0.6056, 0.915], ["O", 0.0379, 0.4927, 0.6493], ["O", 0.9813, 0.5303, 0.9619], ["O", 0.9021, 0.8179, 0.8462], ["O", 0.5676, 0.8283, 0.8033], ["O", 0.0299, 0.4114, 0.9117], ["O", 0.8613, 0.2188, 0.7084], ["O", 0.4867, 0.012, 0.65], ["O", 0.3582, 0.9164, 0.7796], ["O", 0.5555, 0.5597, 0.8682], ["Ge", 0.6486, 0.4798, 0.6624], ["O", 0.4295, 0.7509, 0.7367], ["O", 0.611, 0.8283, 0.8848], ["O", 0.0124, 0.0308, 0.957], ["O", 0.1845, 0.8308, 0.8342], ["O", 0.668, 0.8165, 0.6512], ["O", 0.1591, 0.8179, 0.9597], ["O", 0.345, 0.6502, 0.6516], ["O", 0.139, 0.7688, 0.8993], ["O", 0.6801, 0.828, 0.9608], ["O", 0.705, 0.7786, 0.7173], ["O", 0.9756, 0.7899, 0.7034], ["Y", 0.0441, 0.1785, 0.795], ["O", 0.9744, 0.0396, 0.7033], ["Y", 0.0023, 0.2071, 0.6745], ["Y", 0.205, 0.7247, 0.7446], ["O", 0.316, 0.1284, 0.9579], ["O", 0.254, 0.3182, 0.9087], ["O", 0.9079, 0.1239, 0.8879], ["O", 0.7756, 0.239, 0.8468], ["O", 0.9651, 0.0047, 0.7639], ["Y", 0.3015, 0.9979, 0.6724], ["Ge", 0.3324, 0.4379, 0.9363], ["Ge", 0.1915, 0.5279, 0.6706], ["O", 0.0447, 0.7876, 0.7598], ["O", 0.3344, 0.6868, 0.9621], ["O", 0.6156, 0.9701, 0.702], ["O", 0.2861, 0.9258, 0.7184], ["O", 0.9983, 0.0263, 0.6465], ["Y", 0.5224, 0.8299, 0.9381], ["O", 0.17, 0.6323, 0.698], ["Y", 0.6757, 0.1629, 0.6763], ["O", 0.1853, 0.6122, 0.7847], ["Y", 0.3003, 0.9386, 0.8731], ["Y", 0.0132, 0.2089, 0.9313], ["Y", 0.366, 0.4107, 0.8417], ["O", 0.5581, 0.2387, 0.7744], ["O", 0.3336, 0.1708, 0.6444], ["O", 0.8317, 0.1732, 0.6464], ["O", 0.4568, 0.9576, 0.9059]]}, "definitions": "The barrier for holes is the channel's valence edge less the insulator's, and that for electrons is the insulator's conduction edge less the channel's. By our own rule, the glass's valence edge passes over one filled level for every 20 anions, which in oxides usually puts it 0.2 to 0.7 eV under the highest, and with nitrogen can put it further. Its conduction edge passes over up to as many empty levels that are spread over fewer than ten atoms.", "run_times": ["r²SCAN and HSE06 on the channel's crystal (4 atoms): 11 s on 16 vCPUs (Intel Xeon).", "melt, quench and vibrations of the glass with PET-MAD, 6 runs (102 atoms): 1,871 to 2,414 s each on 4 vCPUs (AMD EPYC).", "r²SCAN relaxation of the glass in the DFT code, 6 runs (102 atoms): 98 to 624 s each on 16 vCPUs (AMD EPYC, Intel Xeon).", "levels of the glass in the DFT code, once with HSE06 and twice with dielectric-dependent PBE0, 6 runs (102 atoms): 243 to 531 s each on 16 vCPUs (AMD EPYC, Intel Xeon).", "melt and quench of the insulator on the channel with PET-MAD, 10 runs (279 atoms): 704 to 1,268 s each on 16 vCPUs (AMD EPYC, Intel Xeon).", "r²SCAN relaxation of the stack in the DFT code, 10 runs (369 atoms): 360 to 1,029 s each on 16 vCPUs (Intel Xeon)."]}